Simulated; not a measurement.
{"formula": "LaCeCuS4", "space_group": "P2_1/m", "property": "band gap", "method": {"name": "HSE06, without phonons or spin–orbit coupling", "program": "dft", "known_error": "In our tests HSE06 left no gap in two magnets that are measured to have one of about 1 eV or more."}, "notes": ["The calculation keeps the crystal's symmetry, so it could miss a gap that needs orbitals or charges to order, or atoms to pair.", "The remaining notes are on the crystal's structure and ground state.", "r²SCAN leaves the 4f electron of trivalent Ce at the Fermi level, which can make an insulator a metal. A partly filled 4f shell has several states in r²SCAN, and a calculation can end in one that is up to 0.1 eV per atom above the lowest.", "r²SCAN can give a metal moments that are too large, or that the real one lacks, and can choose the wrong order."], "caution": "The crystal's structure or ground state is in some doubt; see the notes after the results.", "values": {"band_gap_eV": 0.0}, "structure": {"cell": {"a": 6.727, "b": 5.814, "c": 8.128, "beta": 107.38}, "sites": [["La", "2e", 0.231, 0.25, 0.432], ["Ce", "2e", 0.2455, 0.25, 0.9378], ["Cu", "2e", 0.7426, 0.25, 0.8115], ["S", "2e", 0.9306, 0.25, 0.6194], ["S", "2e", 0.9233, 0.25, 0.0963], ["S", "4f", 0.4872, 0.5124, 0.7462]], "relaxed_in": "r²SCAN", "starting_structure": "a calculated one from the Alexandria database"}, "ground_state": {"method": "r²SCAN", "program": "dft", "energy_above_hull_meV_per_atom": 32, "band_gap_eV": 0.0, "magnetic_order": "ferromagnetic", "kind_of_order_is_decided_in_this_method": false}, "notes_on_the_results": {"notes": ["Neither spin has a gap at the Fermi level in HSE06.", "The remaining notes are on the crystal's structure and ground state.", "The magnetic order is undecided, since the states that were compared may fill their orbitals differently."]}, "run_times": {"this_property": ["HSE06 single point with band energies, 2 runs (14 atoms, 48 k-points, bands at 12 k-points, spin-polarised): 20 to 31 min each on 16 vCPUs (Intel Xeon).", "PBEsol+U single point, 2 runs (14 atoms, 12 k-points, spin-polarised): 36 to 77 s each on 4 vCPUs (Intel Xeon).", "PBEsol+U search for the lowest filling of the orbitals (14 atoms, 12 k-points, spin-polarised, light settings): 44 s on 4 vCPUs (Intel Xeon).", "Together these used 14 vCPU-hours."]}}